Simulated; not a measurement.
{"formula": "Mg8IrCu2", "space_group": "C2/m", "property": "Bader charges", "method": {"name": "r²SCAN, with Bader's analysis of the density", "program": "our DFT code", "known_error": "In our tests on over 100 crystals, our DFT code's and VASP's mean charges of an element differed by 0.01 e in the median, and by about 0.3 e at most, in perchlorates, where our DFT code's match a calculation with all the electrons."}, "notes": ["A Bader charge is not an oxidation state: in a salt it's usually smaller, and in an alloy it also counts how the atoms share the space.", "Our own script averages the atoms' charges, and gives any maximum of the density on a bond between two like atoms of a non-metal or metalloid to those atoms.", "Electrons between the atoms, as in an electride, count as an atom's unless the density has a maximum there.", "The values leave out spin–orbit coupling."], "values": {"mean_charges_e": {"Mg": 1.44, "Ir": -5.12, "Cu": -3.18}, "mean_basin_volumes_Å3": {"Mg": 7.4, "Ir": 56.8, "Cu": 41.7}}, "structure": {"cell": {"a": 14.772, "b": 4.482, "c": 6.517, "beta": 112.38}, "sites": [["Mg", "4i", 0.1063, 0, 0.4391], ["Mg", "4i", 0.1667, 0, 0.9309], ["Mg", "4i", 0.3227, 0, 0.7523], ["Mg", "4i", 0.4742, 0, 0.2201], ["Ir", "2a", 0, 0, 0], ["Cu", "4i", 0.3126, 0, 0.3271]], "relaxed_in": "r²SCAN", "starting_structure": "a calculated one from the Alexandria database"}, "ground_state": {"method": "r²SCAN", "program": "our DFT code", "energy_above_hull_meV_per_atom": 71, "magnetic_order": "none"}, "run_times": {"this_property": ["Our DFT code, r²SCAN single point with Bader charges (11 atoms, 480 k-points): 18 s on 16 vCPUs (AMD EPYC)."]}}